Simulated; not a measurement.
{"material": "amorphous B₅₃Mg₂₇Zr₂₀ oxide", "family": "silicate glasses and oxynitrides", "design": {"base": "B", "second": "Zr", "second_percent": 20, "third": "Mg", "third_percent": 27, "fourth": null, "fourth_percent": 0, "nitrogen": 0}, "nominal_atomic_percent": {"B": 21.5, "Mg": 10.95, "O": 59.43, "Zr": 8.11}, "method": "One cell of this glass, which learned potentials quenched from the melt and DFT then relaxed. One cell's values scatter about the glass's. Springs kept the hot anions from pairing. So fast a quench leaves more disorder than a real glass has, and the composition may really crystallise or unmix. VASP then calculated the cells in r²SCAN+rVV10 at one k-point, without spin. A cell counts as relaxed if no force is over 0.15 eV/Å. A learned potential proposes how the ions follow a strain or a field, and directions in which it slides are pinned. That can leave one cell's modulus a fifth too high. The moduli are Voigt's averages, an upper bound. Neighbours are counted within 1.32 times the cation's usual distance to its three nearest anions, and their means are over the cations. The mean bond length averages each kind of bond's median. The formation energy is from the elements' crystals and molecules, whose runs had their own cutoff and k-meshes, with no correction. The electrons' responses are plain r²SCAN's. The spectrum is of independent electrons on a finer mesh, with the empty bands raised by HSE06's shift. Tauc's line is fitted where α is 30,000 to 200,000 per cm, and no gap is given where it ends well below the cells' lowest transitions. The index is at 633 nm, from ε∞ in a finite field, with that spectrum's dispersion.", "check_against_measurements": {"summary": "Against measurements on dense films and bulk glasses of oxides and oxynitrides, this method's mean error, and its root-mean-square error in a change, were: density 1% low and 5% (45 cases); Young's modulus 18% low and 21% (29 cases); index 1% high and 3% (34 cases); dielectric constant κ 3% low and 37% (76 cases); Tauc gap 13% low and 23% (31 cases, and 1 with no value). Over amorphous materials of all sorts, they were 1% high and 2% for 50 bond lengths, and 1% high and 13% for 53 coordination numbers. No formation energy or thermal conductivity was compared.", "properties": {"density": {"bar": "met", "least_change_taken_as_resolved": "12%"}, "Young's modulus": {"bar": "missed, with an error in a change of 21% (23% among films), against a bar of 11% and 64% for predicting no change", "least_change_taken_as_resolved": "26%"}, "refractive index": {"bar": "missed, with an error in a change of 4.1% among films, against a bar of 3.5% and 19% for predicting no change", "least_change_taken_as_resolved": "7%"}, "dielectric constant κ": {"bar": "missed, with an error in a change of 37% (45% among films), against a bar of 15% and 90% for predicting no change", "least_change_taken_as_resolved": "57%"}, "Tauc gap": {"bar": "missed, with an error in a change of 23%, against a bar of 9% and 39% for predicting no change", "least_change_taken_as_resolved": "26%"}, "mean bond length": {"bar": "missed, with an error in a change of 2.7% among films, against a bar of 2% and 22% for predicting no change", "least_change_taken_as_resolved": "4%"}, "mean coordination number": {"bar": "missed, with an error in a change of 13% (15% among films), against a bar of 10% and 69% for predicting no change", "least_change_taken_as_resolved": "17%"}}}, "atoms_in_the_cell": {"B": 20, "Mg": 11, "O": 57, "Zr": 8}, "density_g_per_cm3": 3.196, "youngs_modulus_gpa": 71.712, "mean_coordination": 4.308, "mean_bond_length_angstrom": 1.833, "formation_energy_ev_per_atom": -2.901, "static_dielectric_constant": 8.876, "refractive_index": 1.72, "tauc_gap_ev": 5.876, "bulk_modulus_gpa": 56.492, "shear_modulus_gpa": 27.829, "electronic_dielectric_constant": 2.901, "hse06_gap_between_levels_at_gamma_ev": 5.498, "failures": [], "structure_from_the_learned_potential": {"cubic_cell_side_angstrom": 10.362, "positions_angstrom": {"B": [[10.068, 3.982, 0.295], [8.47, 7.338, 7.041], [3.298, 8.622, 1.857], [8.632, 6.302, 3.719], [6.515, 4.313, 9.352], [4.685, 5.371, 5.352], [3.487, 2.191, 9.027], [4.972, 10.017, 6.585], [3.206, 1.856, 1.263], [9.578, 1.011, 2.65], [2.273, 1.427, 4.613], [7.45, 8.646, 8.841], [1.596, 5.834, 3.819], [3.26, 8.188, 9.68], [9.319, 0.632, 9.037], [1.722, 0.207, 2.509], [2.015, 1.037, 7.554], [6.432, 9.868, 3.502], [1.815, 6.047, 6.257], [10.277, 7.511, 0.015]], "Mg": [[0.761, 10.137, 0.228], [0.144, 3.749, 3.867], [8.726, 9.073, 4.891], [0.348, 7.934, 2.399], [6.909, 1.362, 8.487], [5.476, 7.027, 0.014], [7.85, 1.859, 4.107], [2.691, 3.394, 6.325], [3.045, 8.166, 4.8], [5.621, 2.356, 1.069], [1.874, 5.211, 1.011]], "O": [[6.33, 9.253, 2.256], [4.064, 4.232, 4.898], [8.481, 6.043, 6.675], [4.04, 7.47, 8.824], [2.067, 1.131, 1.374], [6.537, 3.17, 2.764], [8.892, 1.636, 8.115], [6.944, 3.509, 8.303], [3.752, 2.267, 0.043], [2.362, 0.361, 3.751], [0.117, 10.301, 8.691], [3.833, 8.214, 0.639], [7.407, 7.799, 7.785], [6.052, 0.753, 3.838], [2.046, 9.226, 1.874], [8.37, 0.344, 2.587], [8.99, 0.582, 5.243], [6.786, 8.93, 4.478], [9.718, 8.62, 0.683], [9.119, 3.434, 5.683], [9.194, 5.194, 3.114], [1.318, 5.362, 5.148], [9.178, 7.536, 3.691], [9.525, 2.328, 2.929], [6.025, 5.555, 9.075], [2.402, 5.234, 7.176], [9.411, 8.253, 6.569], [3.433, 1.744, 5.306], [8.89, 4.398, 0.477], [1.218, 2.278, 4.791], [6.543, 2.919, 5.358], [8.025, 9.898, 8.849], [1.87, 7.404, 6.36], [2.102, 8.795, 9.411], [4.013, 2.202, 2.307], [6.456, 0.987, 0.056], [6.211, 6.311, 1.721], [1.725, 7.152, 3.609], [2.982, 1.002, 8.549], [4.255, 9.242, 5.913], [3.483, 5.336, 10.338], [1.606, 4.832, 2.917], [9.302, 0.901, 0.066], [1.642, 10.349, 6.754], [6.876, 8.325, 10.037], [6.448, 3.879, 0.269], [3.835, 3.237, 8.238], [0.91, 3.691, 0.156], [0.619, 6.682, 0.831], [5.698, 0.433, 7.26], [0.288, 0.132, 2.55], [10.197, 7.393, 9.015], [1.412, 2.261, 7.381], [4.508, 6.559, 4.688], [7.289, 6.02, 4.072], [3.987, 8.381, 2.98], [5.444, 5.293, 6.489]], "Zr": [[7.725, 10.011, 0.71], [7.362, 4.387, 6.483], [3.997, 5.371, 8.535], [7.443, 4.704, 1.968], [0.788, 8.626, 7.711], [4.976, 2.487, 4.188], [9.989, 1.795, 6.39], [5.846, 7.427, 3.376]]}}, "structure_relaxed_by_dft": {"cubic_cell_side_angstrom": 10.336, "positions_angstrom": {"B": [[10.054, 4.004, 0.267], [8.456, 7.329, 7.015], [3.287, 8.603, 1.844], [8.613, 6.283, 3.737], [6.517, 4.296, 9.339], [4.653, 5.362, 5.35], [3.489, 2.183, 9.01], [4.968, 9.979, 6.559], [3.19, 1.862, 1.273], [9.541, 1.021, 2.64], [2.265, 1.399, 4.623], [7.415, 8.618, 8.816], [1.591, 5.811, 3.788], [3.245, 8.178, 9.644], [9.288, 0.637, 9.015], [1.701, 0.199, 2.507], [2.021, 1.017, 7.542], [6.415, 9.847, 3.503], [1.799, 6.02, 6.229], [10.25, 7.477, 10.332]], "Mg": [[0.764, 10.118, 0.214], [0.159, 3.739, 3.867], [8.705, 9.064, 4.868], [0.337, 7.9, 2.378], [6.875, 1.36, 8.465], [5.443, 6.983, 0.031], [7.827, 1.878, 4.096], [2.687, 3.37, 6.326], [3.029, 8.164, 4.777], [5.611, 2.343, 1.086], [1.909, 5.199, 0.99]], "O": [[6.306, 9.228, 2.256], [4.033, 4.216, 4.91], [8.499, 6.033, 6.645], [4.013, 7.455, 8.776], [2.047, 1.141, 1.38], [6.521, 3.162, 2.774], [8.848, 1.647, 8.102], [6.928, 3.487, 8.286], [3.744, 2.272, 0.055], [2.343, 0.331, 3.756], [0.117, 10.288, 8.645], [3.825, 8.195, 0.625], [7.384, 7.772, 7.757], [6.027, 0.755, 3.845], [2.027, 9.199, 1.854], [8.322, 0.362, 2.588], [8.971, 0.593, 5.225], [6.775, 8.91, 4.482], [9.68, 8.583, 0.675], [9.1, 3.435, 5.678], [9.18, 5.167, 3.144], [1.3, 5.333, 5.12], [9.143, 7.529, 3.672], [9.498, 2.345, 2.909], [6.034, 5.543, 9.059], [2.393, 5.214, 7.155], [9.388, 8.258, 6.543], [3.425, 1.717, 5.32], [8.885, 4.445, 0.463], [1.214, 2.262, 4.789], [6.531, 2.929, 5.353], [8.0, 9.872, 8.827], [1.863, 7.381, 6.325], [2.082, 8.788, 9.388], [3.998, 2.198, 2.321], [6.427, 0.973, 0.057], [6.214, 6.3, 1.729], [1.715, 7.135, 3.587], [2.987, 0.986, 8.541], [4.252, 9.195, 5.895], [3.54, 5.344, 10.321], [1.612, 4.807, 2.883], [9.288, 0.89, 0.078], [1.664, 10.309, 6.722], [6.829, 8.296, 10.009], [6.45, 3.859, 0.285], [3.84, 3.223, 8.21], [0.922, 3.705, 0.116], [0.644, 6.661, 0.808], [5.694, 0.438, 7.218], [0.268, 0.127, 2.545], [10.164, 7.37, 8.969], [1.411, 2.245, 7.38], [4.472, 6.542, 4.673], [7.267, 5.997, 4.101], [3.974, 8.371, 2.972], [5.423, 5.296, 6.486]], "Zr": [[7.698, 9.968, 0.714], [7.354, 4.392, 6.477], [4.011, 5.368, 8.488], [7.441, 4.685, 1.973], [0.788, 8.607, 7.667], [4.96, 2.48, 4.2], [9.958, 1.8, 6.392], [5.832, 7.404, 3.383]]}}, "run_times": ["melt and quench on the learned potential PET-MAD-S 1.6 (with VASP's single points, to correct its pressure), 6 runs (96 to 104 atoms): 5,389 to 5,740 s each on 4 vCPUs (AMD EPYC).", "r²SCAN+rVV10 relaxation in VASP, 6 runs (96 to 104 atoms): 192 to 719 s each on 16 vCPUs (AMD EPYC, Intel Xeon).", "r²SCAN response to a field in VASP, 4 runs (96 to 101 atoms): 526 to 4,315 s each on 16 vCPUs (AMD EPYC, Intel Xeon).", "r²SCAN+rVV10 force constants in VASP, 4 runs (96 to 101 atoms): 432 to 526 s each on 16 vCPUs (AMD EPYC, Intel Xeon).", "r²SCAN+rVV10 elastic constants in VASP, 4 runs (96 to 101 atoms): 574 to 4,139 s each on 16 vCPUs (AMD EPYC, Intel Xeon).", "HSE06 levels in VASP, 4 runs (96 to 101 atoms): 116 to 150 s each on 16 vCPUs (AMD EPYC, Intel Xeon).", "r²SCAN optical spectrum in VASP, 4 runs (96 to 101 atoms): 389 to 494 s each on 16 vCPUs (AMD EPYC, Intel Xeon).", "r²SCAN+rVV10 elastic constants in VASP, with no result, 2 runs: 940 to 1,005 s each on 16 vCPUs (AMD EPYC)."]}